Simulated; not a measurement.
{"formula": "GeSb2Te4", "space_group": "R-3m", "property": "band gap's change with temperature", "method": {"name": "the non-adiabatic theory of Allen, Heine and Cardona, with r²SCAN's electrons and harmonic phonons from displaced atoms in a supercell", "program": "VASP 6.6.1, with our DFT code for the Born charges, the electronic permittivity and the expansion's effect on the gap; UPET 0.3.1 for the learned potentials; phonopy 4.13.0 to test the phonons; and our own scripts for the force constants, the longest polar waves, Fröhlich's estimate and the expansion", "known_error": "In our tests on tetrahedral group IV, III–V and II–VI semiconductors, 12 slopes near 300 K were typically 12% off measurement, mostly too gentle, and 15 zero-point shifts 40% off (most against the values in Miglio et al., arXiv:2011.12765), mostly too large in size, but other crystals may err far more: in LiH the method missed nearly all of the gap's measured fall from 0 to 300 K."}, "notes": ["The thermal expansion is by the quasi-harmonic approximation to first order, in the learned potential PET-OMAD, on a structure that the potential relaxed and DFT didn't. Its strains are put on the cell that is given, and DFT gives their effect on the gap.", "That expansion may be far off, as the learned potential that gives it has no dispersion, which layers, chains and molecules need.", "The phonons were calculated in one supercell, of 112 atoms and with one wave vector for its electrons, and interpolated to a mesh of 18×18×18, with a correction for longer polar waves.", "With Sb and Te, spin–orbit coupling can change an edge and its shift.", "Each shift, and each change of the cell, is from the static crystal, whose atoms are at rest. A band edge's shift is positive upward in energy. The edges' wave vectors are the ground state's, and a real or warm crystal may order its valleys otherwise. Excitons, spin–orbit coupling and the phonons' anharmonicity are left out.", "The vibrations are calculated without rVV10, in the cell that was relaxed with it.", "In our tests on layered HfS₂ and MoSe₂, the gap's fall from 0 to 300 K at a fixed lattice was a fifth and a half of the measured one (PMC9502516 and PMC8978178), and the expansion made both misses larger.", "Fröhlich's binding, αħω, is what the field of the polar phonons alone would give a carrier at its band edge, and is only for comparison. Its mass is the square of the mean of √m over directions and over the edge's bands, a polar phonon's energy from the edge.", "A band edge's k is in the reciprocal vectors of the cell that is given.", "The remaining notes are on the crystal's structure and ground state.", "Without spin–orbit coupling, a narrow gap in r²SCAN+rVV10 of a compound of Sb, Te, Hg or Tl can be too wide as well as too narrow.", "With spin–orbit coupling a gap in r²SCAN+rVV10 is usually too narrow, so it needn't be nearer the real one than the gap without."], "caution": "Some of these results are doubtful; see the notes after them.", "values": {"slope_at_300_K_meV_per_K": null, "zero_point_shift_meV": null, "shift_at_300_K_meV": null}, "structure": {"cell": {"a": 4.26, "c": 41.376}, "sites": [["Ge", "3a", 0, 0, 0], ["Sb", "6c", 0, 0, 0.4224], ["Te", "6c", 0, 0, 0.1302], ["Te", "6c", 0, 0, 0.2928]], "relaxed_in": "r²SCAN+rVV10", "starting_structure": "a calculated one from the Alexandria database"}, "ground_state": {"method": "r²SCAN+rVV10", "program": "our DFT code", "energy_above_hull_meV_per_atom": 8, "band_gap_eV": 0.33, "band_gap_with_spin_orbit_eV": 0.0, "magnetic_order": "none"}, "notes_on_the_results": {"notes": ["No value is given.", "In r²SCAN a phonon branch is imaginary or nearly so between the wave vectors that were calculated.", "Either the crystal is close to a distortion or the interpolation fails, and harmonic averages can't be trusted.", "The run's numbers follow all the same, and may be far off.", "At a fixed lattice, zero-point motion moves the valence edge (at the zone-boundary point k = (0, 0, 1.5)) by −5 meV and the conduction edge (at a point near k = (0, 0.06, 0.33)) by −24, and so the gap by −20.", "At 300 K these are −117, −85 and +32 meV.", "For comparison, the long-range field of polar phonons alone would bind a hole by 3 meV (α = 0.22, with ⟨√m⟩² = 0.082 electron masses), and an electron by 3 meV (α = 0.24, with ⟨√m⟩² = 0.11 electron masses).", "That is Fröhlich's αħω, with ε∞ = 43.2, an ε₀ of about 1,700, which is too large to be sure of, and a mean polar phonon of 14 meV.", "The phonons' mean energy is 11 meV.", "The atoms' root mean square displacements along one axis at 0 and 300 K are, in pm: Ge 5.9 and 22.5; Sb 4.6 and 16.3; Te 4.2 and 13.0.", "The expansion changes the volume by +0.36% at 0 K and +1.78% at 300 K, by which temperature it has changed a by +0.14% and c by +1.50%.", "That would move the gap by +16 meV at 0 K and +88 meV at 300 K, with a slope of +0.280 meV/K.", "At a fixed lattice, the gap changes by +0.162 meV/K near 300 K.", "With that expansion, which is itself unsure, the gap's shifts at 0 and 300 K would be −4 and +120 meV, with a slope of +0.441 meV/K.", "None of these shifts is settled.", "Halving that mesh moves the shifts at 0 and 300 K by 5 and 3 meV, and the slope by 0.00 meV/K.", "Another valley lies close to the conduction edge, and may shift differently.", "The valence edge's shift was taken 0.03 Å⁻¹ from it, at the nearest point that the sums' meshes hold, which makes it less sure.", "The conduction edge's shift was taken 0.09 Å⁻¹ from it, at the nearest point that the sums' meshes hold, which makes it less sure.", "The gap is narrower than any on which the supercell's one wave vector has been tested, so that may screen the vibrations wrongly.", "Some phonons come out imaginary or next to zero from the interpolation, and the imaginary ones are left out.", "Ge moves so far that anharmonicity, which is left out, probably matters at 300 K.", "In VASP's runs for the vibrations, the gap between the wave vectors of the ground state's edges is 0.33 eV before any shift.", "The modes that slide and bend the layers are therefore rough, and so is the slope, which they feed."]}, "run_times": {"this_property": ["Our DFT code, r²SCAN single point (7 atoms, 196 k-points): 15 s on 4 vCPUs (Intel Xeon).", "Our DFT code, r²SCAN DFPT permittivity and Born charges with their ground state (7 atoms, 196 k-points, 7,488-point k-mesh for the field's response in a reduced basis): 34 min on 32 vCPUs (Intel Xeon).", "The learned potential PET-OMAD, relaxation, and quasi-harmonic phonons in supercells (7-atom unit cell): 2.2 min on 4 vCPUs (AMD EPYC).", "Our DFT code, r²SCAN+rVV10 single point, 4 runs (7 atoms, 196 k-points): 9 to 15 s each on 4 vCPUs, summing to 43 s.", "Our DFT code, r²SCAN+rVV10 single point with band energies, 9 runs (7 atoms, 121 k-points): from 8 s (bands at 16 k-points) to 31 s (bands at 27 k-points) on 4 vCPUs, summing to 3.2 min."]}}